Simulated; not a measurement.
{"formula": "C6H16MgO8", "space_group": "P2_1/c", "property": "band gap under pressure", "method": {"name": "r²SCAN+rVV10, from cells of slightly less and more volume with the shape and atoms relaxed, at 0 K", "program": "dft", "known_error": "In our tests of r²SCAN on nine mostly stiff crystals without moments, the gap's dE/d ln V was on average 1.0 eV from the measured one and its dE/dP 7 meV per GPa, though a soft crystal's error per GPa can be many times that."}, "notes": ["Its molecules, chains or layers are only weakly bound to one another, so the modulus, and any slope per GPa, is rough.", "The remaining notes are on the crystal's structure and ground state.", "The gap in r²SCAN+rVV10 is typically 20 to 30% too narrow, by our tests."], "caution": "Some of these results are doubtful; see the notes after them.", "structure": {"cell": {"a": 4.682, "b": 9.566, "c": 11.75, "beta": 99.72}, "sites": [["Mg", "2a", 0, 0, 0], ["H", "4e", 0.1261, 0.1967, 0.8785], ["H", "4e", 0.1859, 0.6922, 0.3532], ["H", "4e", 0.2213, 0.0558, 0.4281], ["H", "4e", 0.2735, 0.6168, 0.9769], ["H", "4e", 0.3336, 0.1517, 0.6363], ["H", "4e", 0.4135, 0.1794, 0.9752], ["H", "4e", 0.345, 0.5254, 0.1771], ["H", "4e", 0.4052, 0.5649, 0.3743], ["C", "4e", 0.2971, 0.5957, 0.7402], ["C", "4e", 0.3863, 0.5253, 0.9502], ["C", "4e", 0.4779, 0.0615, 0.6557], ["O", "4e", 0.11, 0.6883, 0.7484], ["O", "4e", 0.203, 0.1802, 0.9613], ["O", "4e", 0.2585, 0.617, 0.4088], ["O", "4e", 0.3035, 0.5279, 0.6475]], "relaxed_in": "r²SCAN+rVV10", "starting_structure": "a measured one from the Crystallography Open Database"}, "values": {"gap_slope_with_pressure_meV_per_GPa": null, "gap_slope_with_log_volume_eV": null, "least_direct_gap_slope_with_log_volume_eV": null, "hydrostatic_bulk_modulus_GPa": 22.6}, "ground_state": {"method": "r²SCAN+rVV10", "program": "dft", "energy_above_hull_meV_per_atom": 50, "band_gap_eV": 5.97, "magnetic_order": "none"}, "notes_on_the_results": {"notes": ["With 2% less and more volume (steps of 0.02 in ln V), and the shape and atoms relaxed, the pressure changes by +0.48 and −0.42 GPa, which is a bulk modulus of 22.6 GPa. Each 1% of volume changes a by 0.44%, b by 0.65% and c by −0.11%, and the angles too.", "The r²SCAN+rVV10 gap changes by −21 meV when squeezed and by −30 meV when stretched. Those make no single slope. The squeezed side alone gives a dE/d ln V of 1.07 eV and the stretched side −1.48, and neither counts as a result.", "The least direct gap changes by −21 meV when squeezed and by −35 meV when stretched. Those make no single slope. The squeezed side alone gives a dE/d ln V of 1.03 eV and the stretched side −1.74, and neither counts as a result.", "The remaining notes are on the crystal's structure and ground state.", "Its volume ends 6% smaller than in the measured structure from which it began. The calculation leaves out thermal and zero-point expansion."]}, "run_times": {"this_property": ["r²SCAN+rVV10 relaxation in a fixed cell, 9 runs (62 atoms, 84 k-points): from 18 s (4 steps) to 75 s (7 steps) on 16 vCPUs, summing to 4.8 min.", "r²SCAN+rVV10 single point with band energies, 3 runs (62 atoms, 20 k-points): from 18 s to 27 s (both of those: bands at 73 k-points) on 16 vCPUs (Intel Xeon), summing to 68 s.", "Together these used 94 vCPU-minutes."]}}